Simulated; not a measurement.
{"formula": "Cu2MgO4", "space_group": "I4_1/a", "property": "point defect", "of": {"defect": "interstitial Mg"}, "method": {"name": "r²SCAN supercell at one k-point, searched from several starting structures in PBEsol, corrected for its size, and set against HSE06's band edges", "program": "VASP 6.6.1, with our DFT code for the band edges and the permittivity, and pydefect 0.10.1 for the correction", "known_error": "This sort of defect wasn't checked systematically, but donors' levels deeper than 0.1 eV were 0.4 eV from measured ones on average, and anion vacancies' 0.6 eV; formation energies were 0.5 eV off for Schottky and Frenkel pairs, nearly all in halides, and a like calculation of neutral oxygen vacancies was 0.8 eV off."}, "notes": ["Charges from +2 to 0 were calculated, in a supercell of 84 atoms whose images lie 9.7 Å apart. There, at one mean-value k-point, away from Γ, VASP relaxed eight defect structures with PBEsol, and then, with r²SCAN, the best at each charge that the defect held. A relaxation stops, often at its first step in the second functional, once it is predicted to gain under 4 meV more in the first or 8 meV in the second, and that gain is counted. One that runs out of steps may have up to 50 meV left. The size correction (after Kumagai and Oba) uses a static permittivity of 11 to 24 by axis.", "By these energies the crystal can't form from O₂ at 1000 K and 1 bar (−1.10 eV for O), so, of the growths that its competing phases allow, the one that needs the least of that gas is taken, whether or not it is the best. These energies put the crystal 10 meV per atom above its competing phases of other formulas, which is within the functional's error, so it is taken as level with them, which narrows the chemical potentials' range or fixes them. From its element at 0 K, whatever else that would form, it costs 5.95 eV less.", "Only its likeliest places were calculated, so a lower one may have been missed. Only the nearest neighbours are listed, so longer bonds may be left out.", "The remaining notes are on the crystal's structure and ground state.", "In our tests on oxides and fluorides of Cu or Ag that is beyond divalent, the gap in r²SCAN was typically 45 to 65% narrower than HSE06's, which may itself be too wide."], "caution": "Some of these results are doubtful; see the notes after them.", "structure": {"origin_choice": 2, "cell": {"a": 5.368, "c": 9.313}, "sites": [["Cu", "8c", 0, 0, 0], ["Mg", "4b", 0, 0.25, 0.625], ["O", "16f", 0.1569, 0.0468, 0.8272]], "relaxed_in": "r²SCAN", "starting_structure": "a calculated one from the Materials Project"}, "values": {"host_band_gap_eV": 2.12, "stable_charges": [2, 1], "further_charges_may_be_stable": true, "transition_levels": [{"charges": "+2/+1", "above_valence_band_eV": null, "below_conduction_band_eV": null}], "formation_energy_with_fermi_level_at_valence_band_top_eV": {"+2": 0.73, "+1": null}, "formation_energy_with_fermi_level_in_mid_gap_eV": 2.85, "growth_for_these_energies": {"chemical_potentials_from_elements_at_0_K_eV": {"Mg": -5.95}, "in_equilibrium_with": ["the phases into which the crystal would decompose, in its place", "solid MgO from the Materials Project"]}}, "ground_state": {"method": "r²SCAN", "program": "our DFT code", "energy_above_hull_meV_per_atom": 12, "magnetic_order": "none"}, "notes_on_the_results": {"notes": ["Aligned by the mean electrostatic potential, HSE06's valence-band top lies 0.93 eV below r²SCAN's, and its conduction-band bottom 0.33 eV above r²SCAN's, whose gap is 0.86 eV with the supercell's settings. Unless it is said below, a deep level stays put while those edges move, so its depth changes by that edge's shift.", "The level (+2/+1) isn't settled: at a charge of +1, no state was found that holds its electron, but with a calculated band mass of 1.9 free-electron masses that would be bound too tightly for a hydrogen-like model. It isn't known whether the defect can turn negative.", "At a charge of +2, it has 4 O at 1.86 to 2.23 Å, and one Mg atom has moved 1.0 Å away from it.", "These further numbers aren't settled. By r²SCAN's own states, at +2, +1 and 0, the metastable (+1/0) lies 0.63 eV below the conduction-band bottom, and (+2/+1) lies 3.77 eV inside the conduction band. A level so far inside a band says little of the defect, since one of its two states is then far from the lowest at its charge.", "Whether a charge more negative than +1 is stable isn't known, since that turns on an energy that this method can't give.", "These numbers aren't settled, and are only for information. With the Fermi level at the valence-band top, the formation energy came out at 2.60 eV or less at a charge of +1 and 4.60 eV or less at 0. A bound isn't a run's energy, but that of the next charge with a weakly bound carrier added.", "The remaining notes are on the crystal's structure and ground state.", "The crystal's relaxation moved far from the starting structure."]}, "run_times": {"this_property": ["Our DFT code, r²SCAN single point (14 atoms, 75 k-points): 6 s on 4 vCPUs (AMD EPYC).", "Our DFT code, HSE06 single point with band energies (14 atoms, 5×5×5 k-mesh, bands at 1 k-point): 52 s on 16 vCPUs (AMD EPYC).", "Our DFT code, r²SCAN single point with band energies (14 atoms, 128 k-points, bands at 4 k-points): 9 s on 4 vCPUs (AMD EPYC).", "Our DFT code, r²SCAN DFPT Γ-point phonons, permittivity and Born charges with their ground state (14 atoms, 6×6×6 k-mesh, further k-points of its own for the field's response): 41 s on 16 vCPUs (AMD EPYC).", "pydefect, finite-size charge corrections, 8 runs: 2 to 3 s each on 4 vCPUs (AMD EPYC), summing to 19 s.", "Its runs, timed or not, include those on the perfect crystal, and any on an element, but not those behind its hull of competing phases."]}}